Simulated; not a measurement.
{"formula": "Ba4Zn3Al", "space_group": "Pmm2", "property": "surface energy and work function", "of": {"face": "(0 1 0)", "terminations": ["Ba2Zn2, with Ba2ZnAl at 2.71 Å beneath it as cut", "Ba2ZnAl, with Ba2Zn2 at 2.71 Å beneath it as cut"]}, "method": {"name": "r²SCAN on a slab", "program": "dft", "known_error": "In our r²SCAN tests, work functions were 0.2 eV too low on average and up to 0.7 (37 faces of 16 crystals), and five elements' mean surface energies within 21% of measurement; compounds' are untested."}, "notes": ["Those differ slightly, which adds to the error of any difference between the runs, and can by itself fail a check.", "The surface stress is rough: in our test on one face of a metal, it went from 0.8 to 1.9 N/m with the mesh and the thickness.", "The slab's two sides differ, so its energy and stress are their means, and any pair of numbers is in the order of the terminations.", "The slab is bare and stoichiometric. A learned potential (PET-OMat) chose its cut and starting positions, from which r²SCAN relaxed it, with its middle held. A reconstruction may have been missed, and no other thickness was tried."], "structure": {"cell": {"a": 4.672, "b": 5.423, "c": 11.156}, "sites": [["Ba", "1a", 0, 0, 0], ["Ba", "1b", 0, 0.5, 0.4967], ["Ba", "1c", 0.5, 0, 0.3064], ["Ba", "1d", 0.5, 0.5, 0.7954], ["Zn", "1a", 0, 0, 0.6854], ["Zn", "1b", 0, 0.5, 0.1924], ["Zn", "1c", 0.5, 0, 0.6108], ["Al", "1d", 0.5, 0.5, 0.1124]], "relaxed_in": "r²SCAN", "starting_structure": "a calculated one from the Alexandria database", "slab": {"atoms": 24, "thickness_A": 16.3, "surface_cell": {"a": 4.67, "b": 11.16, "gamma": 90.0}}}, "values": {"mean_surface_energy_J_per_m2": 0.59, "work_function_eV": [2.83, 2.84], "mean_tensile_surface_stress_averaged_over_directions_N_per_m": 0.2, "outer_atoms_move_out_from_slab_middle_A": [{"Ba": {"least": -0.03, "greatest": 0.11}, "Zn": -0.35}, {"Ba": 0.07, "Zn": -0.34, "Al": -0.14}]}, "ground_state": {"method": "r²SCAN", "program": "dft", "energy_above_hull_meV_per_atom": 11, "magnetic_order": "none"}, "notes_on_the_results": {"notes": ["The cut breaks 17.3 Ba–Zn (3.40 to 3.80 Å), 7.7 Ba–Ba (4.16 to 4.24 Å) and 5.8 Ba–Al (3.47 to 3.79 Å) bonds per nm², for the two new faces together."]}, "run_times": {"this_property": ["The learned potential PET-OMat, first guess at the structure, which DFT may not use (8 atoms): 10 s on 4 vCPUs (AMD EPYC).", "The learned potential PET-OMat, screening and relaxations of candidate slabs, 3 runs (at most 112 atoms): from 25 s (1 face) to 2.3 min (12 faces) on 16 vCPUs, summing to 3.9 min.", "r²SCAN relaxation in a fixed cell, 2 runs (8 atoms, 56 k-points, cell with vacuum, 4 steps): 2.3 to 2.4 min each on 4 vCPUs (AMD EPYC).", "r²SCAN single point, 2 runs (8 atoms, 120 k-points, cell with vacuum): 75 to 86 s each on 4 vCPUs (Intel Xeon).", "r²SCAN single point (8 atoms, 720 k-points): 22 s on 16 vCPUs (AMD EPYC).", "r²SCAN single point (8 atoms, 840 k-points): 1.9 min on 4 vCPUs (Intel Xeon 6975P-C).", "r²SCAN relaxation in a fixed cell, 3 runs (24 atoms, cell with vacuum): from 22 s (24 k-points, 4 steps) to 1.9 min (32 k-points, 6 steps) on 16 vCPUs, summing to 3.4 min.", "r²SCAN single point, 4 runs: from 20 s (8 atoms, 720 k-points) to 80 s (24 atoms, 60 k-points, cell with vacuum) on 16 vCPUs, summing to 2.6 min.", "Together these used 3.4 vCPU-hours.", "These runs were for 5 cuts of its faces together."]}}